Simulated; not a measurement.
{"formula": "Mn3OF5", "space_group": "C2/m", "property": "refractive index and optical absorption", "method": {"name": "r²SCAN+U by independent particles, moved to HSE06's gap, without excitons, local fields, phonons or spin–orbit coupling", "program": "dft", "known_error": "We have no test on magnets, and in our tests on 54 other crystals with direct gaps over 1.2 eV, it missed the refractive index measured below the gap by 3% on average."}, "notes": ["The onsets share the error of HSE06's gap. In our tests on 44 magnetic insulators of 3d metals, HSE06 missed the measured gap, mostly an edge of absorption, by 0.7 eV on average, and was usually too wide.", "Coordinates of k are in the reciprocal axes of the conventional cell.", "The remaining notes are on the crystal's structure and ground state.", "In our tests on five chlorides and bromides, the gap in r²SCAN with a U was up to 1.5 eV too narrow. We have tested no fluoride, whose gap may be several eV too narrow.", "r²SCAN+U can choose the wrong magnetic order, or give one to a crystal that really has none."], "caution": "Some of these results are doubtful; see the notes after them.", "structure": {"cell": {"a": 9.346, "b": 6.917, "c": 7.208, "beta": 109.7}, "sites": [["Mn", "2a", 0, 0, 0], ["Mn", "2c", 0, 0, 0.5], ["Mn", "4i", 0.3097, 0, 0.355], ["Mn", "4i", 0.3374, 0, 0.8349], ["O", "4i", 0.077, 0, 0.2843], ["F", "4g", 0, 0.2957, 0], ["F", "4i", 0.2273, 0, 0.0379], ["F", "4i", 0.4593, 0, 0.647], ["F", "8j", 0.1721, 0.1916, 0.6463]], "relaxed_in": "r²SCAN+U (U = 1.7 eV on Mn)", "starting_structure": "a calculated one from the Materials Project"}, "values": {"refractive_index_at_long_wavelengths": 1.95, "electronic_permittivity": 3.87, "refractive_index_at_589_nm": 1.82, "refractive_index_at_589_nm_by_polarisation": {"at 4° from a": 1.47, "along b": 1.44, "nearly perpendicular to the ab plane": 2.57}, "birefringence_at_long_wavelengths": 0.619, "birefringence_at_589_nm": 1.128, "abbe_number": null, "onset_of_direct_absorption_at_1_per_μm_eV": 1.8, "onset_above_band_gap_eV": 0.3, "onset_of_direct_absorption_at_10_per_μm_eV": 1.83, "direct_absorption_at_589_nm_per_μm": 21, "efficiency_of_an_ideal_solar_cell_0.5_μm_thick_by_direct_absorption_percent": 21.5}, "ground_state": {"method": "r²SCAN+U", "program": "dft", "energy_above_hull_meV_per_atom": 40, "magnetic_order": "ferrimagnetic"}, "notes_on_the_results": {"notes": ["Every transition is moved up by 0.92 eV, which makes the least direct gap 1.80 eV, as in HSE06. The band gap in HSE06 is 1.51 eV, and without phonons nothing is absorbed between the two.", "The transition across r²SCAN+U's least direct gap, at a point near k = (0.95, 0, −0.27), is weak: its Kane energy 2|p|²/m is 0.43 eV, as a mean over polarisations. No transition at that point up to 3.0 eV higher has a mean Kane energy of 1 eV. But absorption is strong just above that gap, so the transition across the least direct gap doesn't describe the edge.", "The polarisations' onsets lie close together: their spread, from where one reaches 1 per μm to where all do, is 0.02 eV.", "Up to 9 eV, the mean ε₂, smoothed by 0.1 eV, has 6 peaks, of which the lowest in energy and the most prominent are 5.9 at 1.9 eV, 0.94 at 3.5 eV, 1.0 at 4.4 eV and 2.0 at 7.3 eV.", "Light of 589 nm lies above the direct gap, so the index there is the real part of a complex one, which we haven't tested and which can change fast with the wavelength. The mean index doesn't rise from 656 nm to 486, where it is 2.94 and 1.29, so it has no Abbe number.", "The mean indices, the absorption, its onsets and the efficiency are from n and k averaged over the three principal polarisations, whose permittivities are the eigenvalues of the complex tensor. The electronic permittivity is the mean of those eigenvalues in the static limit, and so needn't be the mean index squared. At 589 nm the three polarisations have indices of 1.41, 1.44 and 2.60, and coefficients 4πk/λ of 20, 5.6 and 39 per μm. The principal polarisations aren't all linear here, so their indices differ from those of linear ones, which give the birefringence. Where the polarisations differ much, a real film or powder can be far from their mean, depending on its grains' size and orientation.", "Sunlight (AM1.5G) offers 28.8 mA/cm² above the band gap of 1.51 eV, of which a film 500 nm thick on a mirror, with no reflection at its front, absorbs 19.5 by direct transitions. With only the radiative loss of a perfect absorber with that gap, a film's efficiency would be 21.5%. That is as uncertain as the absorption near the edge.", "The shift exceeds the gap that it corrects, so the strength of the absorption near the edge is uncertain. Where that absorption is strong, the index is uncertain too, even at long wavelengths. In a magnet one shift for all transitions is crude, and those within an ion's own shell, which colour many such crystals, are missing.", "The remaining notes are on the crystal's structure and ground state.", "Another structure of this formula, one from the Materials Project in space group C2/m too but with its atoms arranged differently, lies 18 meV per atom below the crystal."]}, "run_times": {"this_property": ["HSE06 single point with band energies (18 atoms, 45 k-points, bands at 6 k-points, spin-polarised): 48 s on 16 vCPUs (AMD EPYC).", "r²SCAN+U single point with independent-particle optics (18 atoms, 240 k-points, 170 bands, k·p interpolation between the k-points, spin-polarised): 98 s on 16 vCPUs (AMD EPYC).", "r²SCAN+U single point with independent-particle optics (18 atoms, 240 k-points, 1 k-point for the optics, 53 empty bands, spin-polarised): 62 s on 16 vCPUs (AMD EPYC).", "Together these used 55 vCPU-minutes."]}}